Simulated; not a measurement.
{"formula": "Sr2ZrO4", "space_group": "Pbam", "property": "point defect", "of": {"defect": "La on Sr's site"}, "method": {"name": "r²SCAN supercell at one k-point, searched from several starting structures in PBEsol, corrected for its size, and set against HSE06's band edges", "program": "VASP 6.6.1, with our DFT code for the band edges and the permittivity, and pydefect 0.10.1 for the correction"}, "notes": ["Charges from +1 to −1 were calculated, in a supercell of 84 atoms whose images lie 11.8 Å apart. There, at one mean-value k-point, away from Γ, VASP relaxed ten defect structures with PBEsol, and then, with r²SCAN, the best at each charge that the defect held. A relaxation stops, often at its first step in the second functional, once it is predicted to gain under 4 meV more in the first or 8 meV in the second, and that gain is counted. One that runs out of steps may have up to 50 meV left. The size correction (after Kumagai and Oba) uses a static permittivity of 12 to 50 by axis.", "The remaining notes are on the crystal's structure and ground state.", "The gap in r²SCAN is typically 20 to 30% too narrow, by our tests."], "caution": "Some of these results are doubtful; see the notes after them.", "structure": {"cell": {"a": 6.052, "b": 10.252, "c": 3.381}, "sites": [["Sr", "4g", 0.0669, 0.3204, 0], ["Zr", "2b", 0, 0, 0.5], ["O", "4g", 0.2146, 0.0458, 0], ["O", "4h", 0.1322, 0.8139, 0.5]], "relaxed_in": "r²SCAN", "starting_structure": "a calculated one from the Open Quantum Materials Database"}, "values": {"host_band_gap_eV": 5.11, "stable_charges": [1, 0], "further_charges_may_be_stable": true, "transition_levels": [{"charges": "+1/0", "above_valence_band_eV": 4.6, "below_conduction_band_eV": 0.51, "kind": "electron localised at the defect"}], "formation_energy_with_fermi_level_at_valence_band_top_eV": {"+1": -4.27, "0": 0.33}, "formation_energy_with_fermi_level_in_mid_gap_eV": -1.71, "growth_for_these_energies": {"favours_the_defect": "most", "chemical_potentials_from_elements_at_0_K_eV": {"La": -0.28, "Sr": 0.0}, "in_equilibrium_with": ["the phases into which the crystal would decompose, in its place", "elemental Sr", "solid SrO from the Materials Project", "solid La₂O₃ from the Materials Project"]}, "unpaired_electrons": {"+1": 0, "0": 1}, "capture_of_a_carrier": {"charge_before": 0, "captures": "hole", "zero_phonon_line_eV": 4.6, "relaxation_energy_eV": 1.01, "mean_phonon_energy_meV": 57, "huang_rhys_factor": 17.7, "classical_barrier_to_nonradiative_capture_eV": 3.2, "emission_peak_if_radiative_eV": 3.59, "emission_width_at_300_K_eV": 0.63}}, "ground_state": {"method": "r²SCAN", "program": "our DFT code", "energy_above_hull_meV_per_atom": 30, "magnetic_order": "none"}, "notes_on_the_results": {"notes": ["Aligned by the mean electrostatic potential, HSE06's valence-band top lies 0.75 eV below r²SCAN's, and its conduction-band bottom 0.30 eV above r²SCAN's, whose gap is 4.06 eV with the supercell's settings. Unless it is said below, a deep level stays put while those edges move, so its depth changes by that edge's shift.", "At the level (+1/0) the electron is localised on a single Zr (one with 6 O neighbours). Its energy is taken from the orbital that it fills, in the distorted cell with that orbital empty, since r²SCAN would spread it out, and moves with the conduction-band bottom from r²SCAN to HSE06. It isn't known whether the defect can turn negative, since no starting structure put a second electron into the first one's distortion.", "At a charge of +1, it has 7 O at 2.40 to 2.88 Å, where Sr had 7 O at 2.49 to 2.95 Å. At a charge of 0 the defect has the localised electron. 60% of its orbital is on one Zr. The Zr's 6 bonds to O, of 2.06 to 2.24 Å, lengthen by between 0.00 and 0.16 Å.", "These energies put the crystal 30 meV per atom above its competing phases of other formulas, which is within the functional's error, so it is taken as level with them, which narrows the chemical potentials' range or fixes them.", "At a charge of 0 the defect can capture a hole from the valence-band top, which frees 4.60 eV. The atoms then move, by 1.9 amu^½ Å in mass-weighted distance, and give 1.01 eV to phonons, so the emission peaks at 3.59 eV. Of that relaxation, 0.38 eV is the correction for the cell's size, mostly for the ions' polarisation beyond it. The motion and its forces are only those within the cell. By the forces that set off that motion, the phonons' mean energy is 57 meV, and so the Huang–Rhys factor is 18. That makes the band 0.56 eV wide at half its height in the cold, and 0.63 eV at 300 K. The two states' parabolas cross 3.2 eV up, which is the classical barrier to capture without light. Any error in HSE06's gap passes into these energies. Stiff modes rule the phonons' mean energy, so the Huang–Rhys factor is a lower bound. The hole is taken from its band's edge, though by this method it first traps itself in this crystal, by 0.61 eV, which would lower the zero-phonon line by as much. In our tests in GaN, this method's emission peaks were 0.15 to 0.9 eV too low.", "Where La has a partly filled d or f shell, its levels are less sure, since r²SCAN misplaces such a shell. At a charge of −1 the extra electrons spread widely from each of the search's usual starting structures that settled in PBEsol, whose conduction band lies too low. So four distorted starting structures were relaxed again at a k-point where that band lies 0.49 eV higher. None gave a settled structure with those electrons localised in the gap. A DX centre isn't ruled out.", "By this method an electron also traps itself in the perfect crystal, by 0.30 eV, so no more than the rest of its depth binds it to the defect.", "O₂ is taken as no richer than at 1000 K and 1 bar, and all else is at 0 K. With the Fermi level less than 4.27 eV above the valence-band top its energy is below zero, so it would form until it had pushed the Fermi level back.", "Only the nearest neighbours are listed, so longer bonds may be left out. HSE06 often makes so wide a gap too narrow, by a few tenths of an eV or, in the widest, by over 2 eV, so levels may lie further from one edge or both than is given, and one just inside the true gap may be missed. The edges' error also passes into the formation energies of charged states, and of those with a shallow or localised carrier.", "The remaining notes are on the crystal's structure and ground state.", "Another structure of this formula, one built by analogy in space group P4_2/ncm, lies 15 meV per atom below the crystal."], "on_the_method": {"known_error": "Twenty donors' levels were 0.15 eV from measured ones on average, but the seven deeper than 0.1 eV were 0.4 off and the worst 1.4; formation energies were 0.5 eV off for Schottky and Frenkel pairs, nearly all in halides, and a like calculation of neutral oxygen vacancies was 0.8 eV off."}}, "run_times": {"this_property": ["Our DFT code, r²SCAN single point (14 atoms, 48 k-points): 11 s on 4 vCPUs (AMD EPYC).", "Our DFT code, HSE06 single point with band energies (14 atoms, 30 k-points, bands at 3 k-points): 43 s on 16 vCPUs (AMD EPYC).", "Our DFT code, r²SCAN single point with band energies (14 atoms, 135 k-points, bands at 4 k-points): 17 s on 4 vCPUs (AMD EPYC).", "Our DFT code, r²SCAN DFPT Γ-point phonons, permittivity and Born charges with their ground state (14 atoms, 48 k-points, further k-points of its own for the field's response): 21 s on 16 vCPUs (AMD EPYC).", "pydefect, finite-size charge corrections, 14 runs: 2 to 4 s each on 4 vCPUs (AMD EPYC), summing to 40 s.", "Its runs, timed or not, include those on the perfect crystal, and any on an element, but not those behind its hull of competing phases."]}}